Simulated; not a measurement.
{"formula": "CdIn4Sb4S", "space_group": "R3m", "property": "plasma frequency and Fermi velocity", "method": {"name": "r²SCAN+rVV10", "program": "The DFT code and BoltzTraP2 26.3.1", "known_error": "In our tests on 28 metals, its plasma frequencies missed the measured ones by 13% in the median and were mostly too high, most of all in the magnets Fe and FeSn, at 1.7 and 2.6 times the measured."}, "caution": "Some of these results are doubtful; see the notes after them.", "structure": {"cell": {"a": 4.547, "c": 55.059}, "sites": [["Cd", "3a", 0, 0, 0], ["In", "3a", 0, 0, 0.1965], ["In", "3a", 0, 0, 0.3922], ["In", "3a", 0, 0, 0.5988], ["In", "3a", 0, 0, 0.7942], ["Sb", "3a", 0, 0, 0.1451], ["Sb", "3a", 0, 0, 0.5474], ["Sb", "3a", 0, 0, 0.7428], ["Sb", "3a", 0, 0, 0.9496], ["S", "3a", 0, 0, 0.3467]], "relaxed_in": "r²SCAN+rVV10", "starting_structure": "a calculated one, made by putting other elements into a structure from the Materials Project or the Crystallography Open Database and relaxing it with the learned potential PET-OMat"}, "values": {"plasma_frequency_eV": null, "rms_fermi_velocity_1e5_m_per_s": null, "resistivity_times_mean_free_path_1e-16_ohm_m2": null}, "ground_state": {"method": "r²SCAN+rVV10", "program": "dft", "energy_above_hull_meV_per_atom": 36, "magnetic_order": "none"}, "notes_on_the_results": {"notes": ["The sums over the Fermi surface are at 300 K, without spin–orbit coupling. The plasma frequency is Drude's, unscreened. All electrons are taken to have one mean free path λ, which isn't calculated. Correlations that make electrons heavier are left out. The figures below failed a check, so they are only a guide, and aren't given as values.", "The plasma frequency is 0.16 eV in the ab plane and 0.10 along c, with a root mean square of 0.15. The root-mean-square velocity is 5.13 × 10⁵ m/s.", "The resistivity times λ is 12000 × 10⁻¹⁶ Ω m² in the ab plane and 38000 along c, with a harmonic mean of 16000. A product of over 999 isn't given as a value, since it is only rough, and the k-mesh's noise can make it far too low.", "With under 0.02 states per eV and atom at the Fermi level the sums are unsure, since the k-meshes may miss or misjudge such small pockets of carriers. The valence and conduction bands overlap by next to nothing, if at all, so the number of carriers depends strongly on the temperature.", "These figures aren't quite converged: between the two densest k-meshes that were used, the lowest, the middle and the highest plasma frequency differ by 0.01, 0.01 and 0.01 eV, and their root mean square by 4%.", "A plasma frequency under 0.2 eV may be mostly the k-mesh's noise.", "A check of the slopes at some points suggests that the interpolation makes the plasma frequency about 6% too high.", "The remaining notes are on the crystal's structure and ground state.", "The ground state's bands, in r²SCAN+rVV10, touch or overlap only slightly, and that functional can close a real gap."]}, "run_times": {"this_property": ["r²SCAN+rVV10 single point with band energies, 18 runs (10 atoms, 169 k-points): from 9 s (bands at 72 k-points) to 4.1 min (bands at 2,125 k-points) on 16 vCPUs, summing to 28 min.", "BoltzTraP2, band interpolation and Boltzmann transport, 5 runs (10 atoms, 5 bands): from 2 s (28 irreducible k-points) to 9 s (1,169 irreducible k-points) on 4 vCPUs (Intel Xeon), summing to 19 s.", "BoltzTraP2, band interpolation and Boltzmann transport, 2 runs (10 atoms, 5 bands): 49 s (3,813 irreducible k-points) and 7.6 min (10,621 irreducible k-points) on 32 vCPUs.", "Together these used 12 vCPU-hours."]}}